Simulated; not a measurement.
{"formula": "Ba4Sb6O19", "space_group": "I23", "property": "elastic stiffness", "method": {"name": "r²SCAN, from the stresses under strains of about 1% with the atoms relaxed, at 0 K", "program": "dft", "known_error": "In our tests of r²SCAN on semiconductors and insulators without moments, the bulk modulus was typically 6% from the measured one (167 crystals), and the shear modulus 4%, mostly too high (57)."}, "notes": ["The constants are the independent ones, in Voigt's notation.", "The first three moduli are a polycrystal's, as Hill's means of Reuss's and Voigt's bounds, and they give the sound speeds and the Debye temperature. The hydrostatic bulk modulus is a single crystal's, in the limit of zero pressure. The minimum conductivity is Cahill's estimate of what vibrations alone would carry in the same solid fully disordered, at high temperature, and isn't the crystal's.", "An elastically stable crystal can still have unstable vibrations.", "The values leave out spin–orbit coupling.", "The remaining notes are on the crystal's structure and ground state.", "The gap in r²SCAN is typically 20 to 30% too narrow, by our tests."], "values": {"bulk_modulus_GPa": 103, "shear_modulus_GPa": 58.2, "young_modulus_GPa": 147, "poisson_ratio": 0.26, "elastically_stable": true, "elastic_constants_GPa": {"C11": 205, "C12": 51.4, "C44": 48.3}, "density_g_per_cm3": 6.02, "hydrostatic_bulk_modulus_GPa": 103, "bulk_modulus_bounds_GPa": [103, 103], "shear_modulus_bounds_GPa": [56.8, 59.7], "universal_anisotropy_index": 0.26, "bulk_over_shear_modulus": 1.76, "young_moduli_along_x_y_z_GPa": [184, 184, 184], "linear_compressibilities_along_x_y_z_per_TPa": [3.25, 3.25, 3.25], "longitudinal_sound_speed_km_per_s": 5.47, "transverse_sound_speed_km_per_s": 3.11, "mean_sound_speed_km_per_s": 3.46, "debye_temperature_K": 417, "minimum_lattice_thermal_conductivity_W_per_m_K": 1.1}, "structure": {"cell": {"a": 9.558}, "sites": [["Ba", "8c", 0.1518, 0.1518, 0.1518], ["Sb", "12e", 0.1596, 0.5, 0], ["O", "2a", 0, 0, 0], ["O", "12d", 0.363, 0, 0], ["O", "24f", 0.0178, 0.2906, 0.6575]], "relaxed_in": "r²SCAN", "starting_structure": "a calculated one from the Alexandria database"}, "ground_state": {"method": "r²SCAN", "program": "dft", "energy_above_hull_meV_per_atom": 0, "magnetic_order": "none"}, "run_times": {"this_property": ["r²SCAN relaxation in a fixed cell for the elastic constants, 3 runs (29 atoms, 4×4×4 k-mesh): from 18 s (4 steps) to 71 s (6 steps) on 16 vCPUs (AMD EPYC), summing to 2.5 min."]}}